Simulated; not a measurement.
{"formula": "Sn2Bi", "space_group": "Fmmm", "property": "plasma frequency and Fermi velocity", "method": {"name": "r²SCAN+rVV10", "program": "The DFT code and BoltzTraP2 26.3.1", "known_error": "In our tests on 28 metals, its plasma frequencies missed the measured ones by 13% in the median and were mostly too high, most of all in the magnets Fe and FeSn, at 1.7 and 2.6 times the measured."}, "notes": ["BoltzTraP2 interpolated the bands from 11264 irreducible k-points. The sums over the Fermi surface are at 300 K, without spin–orbit coupling. The plasma frequency is Drude's, unscreened. All electrons are taken to have one mean free path λ, which isn't calculated. Correlations that make electrons heavier are left out."], "structure": {"cell": {"a": 6.213, "b": 6.411, "c": 17.744}, "sites": [["Sn", "8h", 0, 0.2493, 0], ["Sn", "8i", 0, 0, 0.1574], ["Bi", "8i", 0, 0, 0.336]], "relaxed_in": "r²SCAN+rVV10", "starting_structure": "a calculated one from the Alexandria database"}, "values": {"plasma_frequency_eV": 7.67, "rms_fermi_velocity_1e5_m_per_s": 11.5, "resistivity_times_mean_free_path_1e-16_ohm_m2": 10.2, "lowest_plasma_frequency_eV": 6.78, "highest_plasma_frequency_eV": 8.15, "resistivity_times_mean_free_path_along_best_axis_1e-16_ohm_m2": 9.4, "resistivity_times_mean_free_path_along_worst_axis_1e-16_ohm_m2": 12.0}, "ground_state": {"method": "r²SCAN+rVV10", "program": "dft", "energy_above_hull_meV_per_atom": 99, "magnetic_order": "none"}, "notes_on_the_results": {"notes": ["The plasma frequency is 8.15 eV along a, 7.99 along c and 6.78 along b, with a root mean square of 7.67. On their own k-mesh, these sums have 0.50 states per eV and atom at the Fermi level.", "The resistivity times λ is 9.40 × 10⁻¹⁶ Ω m² along c, 9.59 along a and 12.0 along b, with a harmonic mean of 10.2."]}, "run_times": {"this_property": ["r²SCAN+rVV10 single point with band energies (6 atoms, 243 k-points, bands at 90 k-points): 14 s on 4 vCPUs (AMD EPYC).", "r²SCAN+rVV10 single point with band energies, 15 runs (6 atoms, 243 k-points): from 7 s (bands at 192 k-points) to 29 s (bands at 2,253 k-points) on 16 vCPUs (AMD EPYC), summing to 4.7 min.", "BoltzTraP2, band interpolation and Boltzmann transport, 4 runs (6 atoms, 6 bands): from 10 s (90 irreducible k-points) to 16 s (1,331 irreducible k-points) on 4 vCPUs (AMD EPYC), summing to 49 s.", "BoltzTraP2, band interpolation and Boltzmann transport, 2 runs (6 atoms, 6 bands): 62 s (3,916 irreducible k-points) and 7.5 min (11,264 irreducible k-points) on 32 vCPUs (AMD EPYC).", "Together these used 5.9 vCPU-hours."]}}